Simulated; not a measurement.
{"formula": "Ti5Rh3", "space_group": "Im-3m", "property": "Bader charges", "method": {"name": "r²SCAN, with Bader's analysis of the density", "program": "our DFT code", "known_error": "In our tests on over 100 crystals, our DFT code's and VASP's mean charges of an element differed by 0.01 e in the median, and by about 0.3 e at most, in perchlorates, where our DFT code's match a calculation with all the electrons."}, "notes": ["Sites are numbered by element in the order of the structure's list, and are given only where an element's atoms differ by 0.05 e or more.", "A Bader charge is not an oxidation state: in a salt it's usually smaller, and in an alloy it also counts how the atoms share the space.", "Our own script averages the atoms' charges, and gives any maximum of the density on a bond between two like atoms of a non-metal or metalloid to those atoms.", "Electrons between the atoms, as in an electride, count as an atom's unless the density has a maximum there.", "The remaining notes are on the crystal's structure and ground state.", "r²SCAN can give a metal moments that are too large, or that the real one lacks, and can choose the wrong order."], "caution": "The crystal's structure or ground state is in some doubt; see the notes after the results.", "values": {"mean_charges_e": {"Ti": 1.08, "Rh": -1.79}, "charges_of_unlike_sites_e": {"Ti1": 0.64, "Ti2": 1.18}, "mean_basin_volumes_Å3": {"Ti": 10.9, "Rh": 21.7}}, "structure": {"cell": {"a": 6.208}, "sites": [["Ti", "2a", 0, 0, 0], ["Ti", "8c", 0.25, 0.25, 0.25], ["Rh", "6b", 0, 0.5, 0.5]], "relaxed_in": "r²SCAN", "starting_structure": "a calculated one, made by putting other elements into a structure from the Materials Project or the Crystallography Open Database and relaxing it with the learned potential PET-OMat"}, "ground_state": {"method": "r²SCAN", "program": "our DFT code", "energy_above_hull_meV_per_atom": 62, "magnetic_order": "antiferromagnetic"}, "notes_on_the_results": {"notes": ["The remaining notes are on the crystal's structure and ground state.", "Another structure of this formula, one from Alexandria in space group P4/mmm, lies 50 meV per atom below the crystal."]}, "run_times": {"this_property": ["Our DFT code, r²SCAN single point with Bader charges (16 atoms, 500 k-points, spin-polarised): 30 s on 16 vCPUs (AMD EPYC)."]}}